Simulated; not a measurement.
{"formula": "Cs3PaSe4", "space_group": "Cmmm", "property": "electric field gradients and quadrupole couplings", "method": {"name": "r²SCAN+rVV10", "program": "dft", "known_error": "In our tests on 74 crystals, 83 quadrupole couplings of various elements lay typically 10% from the measured ones, and within 25% four times in five, though small ones can be far off."}, "notes": ["The gradients are for atoms at rest. Vzz is the tensor's principal value of largest size. A coupling is the size of eQVzz/h, for the isotope's tabulated quadrupole moment Q (Stone, IAEA, INDC(NDS)-0833, 2021). A site's number counts its element's sites in the structure's order. The gradients are calculated with harder PAW data than usual, which can change the gradients at elements other than Pa by about a tenth.", "Spin–orbit coupling is left out, which can move the gradients at and beside Pa. In our tests it moved some heavy elements' by next to nothing, and Bi's in Bi₂Se₃ by over half.", "The remaining notes are on the crystal's structure and ground state.", "Few compounds of Pa have been made, so a missing competing phase is likelier than usual.", "The gap in r²SCAN+rVV10 is typically 20 to 30% too narrow, by our tests.", "With spin–orbit coupling a gap in r²SCAN+rVV10 is usually too narrow, so it needn't be nearer the real one than the gap without."], "values": {"sites": {"Cs1": {"Vzz_1e21_V_per_m2": -9.47, "asymmetry": 0.1, "isotope": "133Cs", "quadrupole_coupling_size_MHz": 0.785, "highest_NQR_line_MHz": 0.168}, "Cs2": {"Vzz_1e21_V_per_m2": -13.5, "asymmetry": 0.54, "isotope": "133Cs", "quadrupole_coupling_size_MHz": 1.12, "highest_NQR_line_MHz": 0.233}, "Pa": {"Vzz_1e21_V_per_m2": -31.7, "asymmetry": 0.79, "Vzz_axis": "along b (towards a neighbouring Se)"}, "Se1": {"Vzz_1e21_V_per_m2": -9.44, "asymmetry": 0.04}, "Se2": {"Vzz_1e21_V_per_m2": -2.71, "asymmetry": 0.13}}}, "structure": {"cell": {"a": 10.019, "b": 13.974, "c": 4.422}, "sites": [["Cs", "2a", 0, 0, 0], ["Cs", "4f", 0.25, 0.25, 0.5], ["Pa", "2b", 0.5, 0, 0], ["Se", "4h", 0.3116, 0, 0.5], ["Se", "4i", 0, 0.3092, 0]], "relaxed_in": "r²SCAN+rVV10", "starting_structure": "a calculated one from the Alexandria database"}, "ground_state": {"method": "r²SCAN+rVV10", "program": "dft", "energy_above_hull_meV_per_atom": 0, "magnetic_order": "none"}, "run_times": {"this_property": ["r²SCAN+rVV10 single point with electric field gradients (8 atoms, 144 k-points, 800 eV cutoff): 57 s on 4 vCPUs (AMD EPYC)."]}}